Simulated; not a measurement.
{"formula": "C14H16Cl2N4O4", "space_group": "C2/c", "property": "spin–orbit splittings at the band edges", "method": {"name": "r²SCAN with spin–orbit coupling", "program": "dft", "known_error": "In our tests on 11 semiconductors with no atom heavier than tellurium, r²SCAN's split-off energies were typically 5% under the measured ones (in Carrier and Wei, arXiv:cond-mat/0403409), while its gaps are usually too narrow, and its spin splittings have had only one test against measurement (Sakano et al., arXiv:1205.3005)."}, "notes": ["The bands, and so the gap, were made self-consistent with spin–orbit coupling, with no atom moved.", "The crystal has an inversion, which with time reversal keeps every level twofold, so no band's spins are split.", "Coordinates of k are in the reciprocal axes of the conventional cell.", "The remaining notes are on the crystal's structure and ground state.", "In a crystal of molecules, the gap in r²SCAN+rVV10 was typically 35 to 45% narrower than by G₀W₀ in our tests."], "values": {"r²SCAN_gap_without_the_coupling_eV": 3.17, "r²SCAN_gap_with_the_coupling_eV": 3.17, "valence_top_at": "near k = (0.92, 0.19, 0)", "conduction_bottom_at": "zone-boundary point k = (0.5, 0.5, 0)", "valence_spin_splitting_meV": 0, "valence_spin_splitting_coefficient_α_eV_Å": 0, "conduction_spin_splitting_meV": 0, "conduction_spin_splitting_coefficient_α_eV_Å": 0}, "structure": {"cell": {"a": 21.299, "b": 4.828, "c": 17.74, "beta": 121.92}, "sites": [["C", "8f", 0.0023, 0.0114, 0.2096], ["C", "8f", 0.0627, 0.2211, 0.6511], ["C", "8f", 0.0943, 0.4276, 0.5156], ["C", "8f", 0.1155, 0.4563, 0.9607], ["C", "8f", 0.1253, 0.4705, 0.1022], ["C", "8f", 0.1655, 0.2407, 0.9904], ["C", "8f", 0.1764, 0.255, 0.1293], ["H", "8f", 0.0301, 0.2001, 0.2088], ["H", "8f", 0.0526, 0.0012, 0.3506], ["H", "8f", 0.0542, 0.2608, 0.4919], ["H", "8f", 0.0932, 0.4678, 0.3939], ["H", "8f", 0.1293, 0.4495, 0.221], ["H", "8f", 0.183, 0.1355, 0.9505], ["H", "8f", 0.2027, 0.1648, 0.1952], ["H", "8f", 0.2333, -0.0118, 0.0982], ["O", "8f", 0.0411, 0.0466, 0.5934], ["O", "8f", 0.0448, 0.226, 0.7133], ["N", "8f", 0.1077, 0.4396, 0.6628], ["N", "8f", 0.1937, 0.1484, 0.0735], ["Cl", "8f", 0.1884, 0.2042, 0.3392]], "relaxed_in": "r²SCAN+rVV10", "starting_structure": "a measured one from the Crystallography Open Database"}, "ground_state": {"method": "r²SCAN+rVV10", "program": "dft", "energy_above_hull_meV_per_atom": 211, "magnetic_order": "none"}, "notes_on_the_results": {"notes": ["Without the coupling, neither edge is a threefold level that lies clear of the other bands, so no split-off energy is given.", "The remaining notes are on the crystal's structure and ground state.", "Its volume ends 5% smaller than in the measured structure from which it began. The calculation leaves out thermal and zero-point expansion."]}, "run_times": {"this_property": ["r²SCAN single point, 2 runs (80 atoms): 14 s (24 k-points) and 19 s (54 k-points) on 16 vCPUs (Intel Xeon).", "r²SCAN single point with band energies, 2 runs (80 atoms, 24 k-points, bands at 38 k-points): 23 to 31 s each on 16 vCPUs (Intel Xeon).", "r²SCAN+SOC single point with band energies (80 atoms, 24 k-points, with a search for the band edges over many further k-points): 39 s on 16 vCPUs (Intel Xeon).", "Together these used 34 vCPU-minutes."]}}